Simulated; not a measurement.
{"formula": "K2PaU2S6", "space_group": "C2/m", "property": "magnetic ground state among collinear orders", "method": {"name": "r²SCAN+rVV10", "program": "dft", "known_error": "On compounds of Ce, Yb and the actinides in our tests, it told rightly whether a magnet has a net moment or is an antiferromagnet in 29 of 41, and gave moments to 30 of 43 that have no magnetic order. Its competing phases and elements may have used any of our builds. Put on one zero, their energies agreed within 0.13 meV per atom in nine of ten, but about one magnetic run in fifty ended in another state."}, "notes": ["The moments are spins alone, and a site's is that within a sphere whose radius is about 0.4 of its atom's shortest bond.", "A label such as S1 counts that element's sites, in the structure's order.", "The values with spin–orbit coupling rest on a further run, with no atom moved and the spins started along c. All the others leave it out. A small change in an actinide's spin doesn't show that the coupling matters little.", "Few compounds of Pa have been made, so a missing competing phase is likelier than usual.", "A partly filled 5f shell has several states in r²SCAN, and a calculation can end in one that is up to 0.1 eV per atom above the lowest, with another gap and another ranking of the magnetic orders.", "The moments on protactinium and uranium are the spins alone, without the orbital moment, which opposes the spin and is usually as large or larger. The real moments on protactinium and uranium, and their order, may be quite different, or they may vanish.", "r²SCAN puts the filled 5f levels of protactinium and uranium too high and the empty ones too low, so the real gap may be much wider than r²SCAN's.", "With spin–orbit coupling a gap in r²SCAN+rVV10 is usually too narrow, so it needn't be nearer the real one than the gap without."], "caution": "Some of these results are doubtful; see the notes after them.", "values": {"magnetic_order": "ferromagnetic", "kind_of_order_is_decided_in_this_method": false, "net_moment_μB_per_formula_unit": 7.0, "magnetisation_T": 0.26, "site_moments_μB": {"Pa": 1.01, "U": 2.47, "S1": -0.03, "S2": -0.03}, "with_spin_orbit": {"sizes_of_spin_moments_μB": {"Pa": 0.91, "U": 2.33}, "net_spin_moment_μB_per_formula_unit": 6.71}, "without_it_on_the_same_k_points": {"sizes_of_spin_moments_μB": {"Pa": 1.01, "U": 2.48}, "net_spin_moment_μB_per_formula_unit": 7.0}}, "structure": {"cell": {"a": 7.047, "b": 12.15, "c": 7.79, "beta": 107.49}, "sites": [["K", "4g", 0, 0.1682, 0], ["Pa", "2c", 0, 0, 0.5], ["U", "4h", 0, 0.3349, 0.5], ["S", "4i", 0.2558, 0, 0.2953], ["S", "8j", 0.2301, 0.1648, 0.7031]], "relaxed_in": "r²SCAN+rVV10", "starting_structure": "a calculated one from the Alexandria database"}, "ground_state": {"method": "r²SCAN+rVV10", "program": "dft", "energy_above_hull_meV_per_atom": 53}, "notes_on_the_results": {"notes": ["By their coarse meshes of k-points, the list's energies can be several meV off.", "The magnetic order is undecided, since the lowest states are too close to rank with confidence. One of them has opposed spins and no net moment, and the values are for another.", "This is the lowest state found from 14 collinear starts. The list's distances and energies, per Pa or U atom, are from rougher runs with fewer k-points, on the structure relaxed from parallel spins. With the full k-points, and relaxed only where that promised a gain, the best other state lies within 0.1 meV per Pa or U atom of it. The gap depends on the order: in r²SCAN+rVV10 and on the same k-points, another state, with opposed spins and no net moment, has a gap that is 0.10 eV wider. The list leaves out further states, from +32 up."]}}